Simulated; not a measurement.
{"formula": "ScPd2In4", "space_group": "P4/mmm", "property": "surface energy and work function", "of": {"face": "(0 0 1)", "termination": "half a plane of Pd, with 2 In at 1.56 Å beneath it as cut"}, "method": {"name": "r²SCAN on a slab", "program": "dft", "known_error": "In our r²SCAN tests, work functions were 0.2 eV too low on average and up to 0.7 (37 faces of 16 crystals), and five elements' mean surface energies within 21% of measurement; compounds' are untested."}, "notes": ["The surface stress is rough: in our test on one face of a metal, it went from 0.8 to 1.9 N/m with the mesh and the thickness.", "The cut leaves half of one plane on each side, and a face that ends in a whole plane can have very different values.", "The cut breaks 19.3 Pd–In (2.76 Å) and 9.7 In–In (3.12 Å) bonds per nm², for the two new faces together.", "The slab is bare and stoichiometric. A learned potential (PET-OMat) chose its cut and starting positions, from which r²SCAN relaxed it. A reconstruction may have been missed, and no other thickness was tried."], "values": {"surface_energy_J_per_m2": 1.06, "work_function_eV": 4.16, "tensile_surface_stress_averaged_over_directions_N_per_m": -1.4, "outer_atoms_move_out_from_slab_middle_A": {"Pd": -0.68}}, "structure": {"cell": {"a": 4.548, "c": 6.911}, "sites": [["Sc", "1a", 0, 0, 0], ["Pd", "1b", 0, 0, 0.5], ["Pd", "1c", 0.5, 0.5, 0], ["In", "4i", 0, 0.5, 0.2746]], "relaxed_in": "r²SCAN", "starting_structure": "a calculated one from the Alexandria database", "slab": {"atoms": 28, "thickness_A": 13.8, "surface_cell": {"a": 6.43, "b": 6.43, "gamma": 90.0}}}, "ground_state": {"method": "r²SCAN", "program": "dft", "energy_above_hull_meV_per_atom": 19, "magnetic_order": "none"}, "notes_on_the_results": {"notes": ["Relaxing forms new Sc–Pd bonds of 2.63 Å."]}, "run_times": {"this_property": ["The learned potential PET-OMat, first guess at the structure, which DFT may not use (7 atoms): 14 s on 4 vCPUs (AMD EPYC).", "The learned potential PET-OMat, screening and relaxations of candidate slabs, 4 runs (at most 112 atoms): from 43 s (1 face) to 3.9 min (13 faces) on 16 vCPUs, summing to 7.5 min.", "r²SCAN relaxation in a fixed cell, 5 runs (cell with vacuum): from 20 s (28 atoms, 36 k-points, 5 steps) to 2.4 min (56 atoms, 24 k-points, 7 steps) on 16 vCPUs, summing to 6.3 min.", "r²SCAN single point, 6 runs: from 24 s (21 atoms, 96 k-points, cell with vacuum) to 3.4 min (56 atoms, 48 k-points, cell with vacuum) on 16 vCPUs, summing to 7.8 min.", "r²SCAN single point, 4 runs: from 19 s (14 atoms, 810 k-points) to 2.3 min (14 atoms, 720 k-points) on 4 vCPUs, summing to 4.4 min.", "Together these used 6.1 vCPU-hours.", "These runs were for 5 cuts of its faces together."]}}